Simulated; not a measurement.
{"formula": "K6PbI8", "space_group": "Fm-3m", "property": "spin–orbit splittings at the band edges", "method": {"name": "r²SCAN with spin–orbit coupling", "program": "dft", "known_error": "In our tests on 11 semiconductors with no atom heavier than tellurium, r²SCAN's split-off energies were typically 5% under the measured ones (in Carrier and Wei, arXiv:cond-mat/0403409), while its gaps are usually too narrow, and its spin splittings have had only one test against measurement (Sakano et al., arXiv:1205.3005)."}, "notes": ["The bands, and so the gap, were made self-consistent with spin–orbit coupling, with no atom moved.", "The crystal has an inversion, which with time reversal keeps every level twofold, so no band's spins are split.", "The remaining notes are on the crystal's structure and ground state.", "Without spin–orbit coupling, the gap in r²SCAN+rVV10 of a halide of Tl or Pb is typically about 10% too narrow.", "With spin–orbit coupling a gap in r²SCAN+rVV10 is usually too narrow, so it needn't be nearer the real one than the gap without."], "values": {"r²SCAN_gap_without_the_coupling_eV": 3.86, "r²SCAN_gap_with_the_coupling_eV": 3.07, "valence_top_at": "X", "conduction_bottom_at": "Γ", "valence_spin_splitting_meV": 0, "valence_spin_splitting_coefficient_α_eV_Å": 0, "conduction_spin_splitting_meV": 0, "conduction_spin_splitting_coefficient_α_eV_Å": 0}, "structure": {"cell": {"a": 13.938}, "sites": [["K", "24d", 0, 0.25, 0.25], ["Pb", "4a", 0, 0, 0], ["I", "8c", 0.25, 0.25, 0.25], ["I", "24e", 0.2338, 0, 0]], "relaxed_in": "r²SCAN+rVV10", "starting_structure": "a guess, made by putting other elements into another crystal's structure, and relaxing or resizing it with learned potentials"}, "ground_state": {"method": "r²SCAN+rVV10", "program": "dft", "energy_above_hull_meV_per_atom": 6, "magnetic_order": "none"}, "notes_on_the_results": {"notes": ["Without the coupling, the conduction edge at L has three levels within 591 meV. With it, the second pair of levels there lies 1.17 eV higher than the first, and the third 1.56 eV higher. The closest fit to one threefold level has a split-off energy of 1.27 eV. That doesn't count as a value, since levels so far apart may be unrelated, and fit by chance.", "Without the coupling, the valence edge isn't a threefold level that lies clear of the other bands, so it gets no split-off energy."]}, "run_times": {"this_property": ["r²SCAN single point, 2 runs (15 atoms): 11 s (16 k-points) and 11 s (4×4×4 k-mesh) on 4 vCPUs (Intel Xeon).", "r²SCAN single point with band energies (15 atoms, 16 k-points, bands at 22 k-points): 6 s on 16 vCPUs (AMD EPYC).", "r²SCAN single point with band energies (15 atoms, 16 k-points, bands at 21 k-points): 41 s on 4 vCPUs (Intel Xeon).", "r²SCAN+SOC single point with band energies (15 atoms, 16 k-points, with a search for the band edges over many further k-points): 10 s on 16 vCPUs (AMD EPYC).", "Together these used 8.5 vCPU-minutes."]}}